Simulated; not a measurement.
{"formula": "Hf3NbC4", "space_group": "R-3m", "property": "surface energy and work function", "of": {"face": "(0 0 0 1)", "termination": "half a plane of Nb, with C at 1.27 Å beneath it as cut"}, "method": {"name": "r²SCAN on a slab", "program": "dft", "known_error": "In our r²SCAN tests, work functions were 0.2 eV too low on average and up to 0.7 (37 faces of 16 crystals), and five elements' mean surface energies within 21% of measurement; compounds' are untested."}, "notes": ["The surface stress is rough: in our test on one face of a metal, it went from 0.8 to 1.9 N/m with the mesh and the thickness.", "The cut leaves half of one plane on each side, and a face that ends in a whole plane can have very different values.", "The cut breaks 32.8 Hf–Nb (3.23 Å), 32.8 Nb–C (2.27 Å) and 21.9 Nb–Nb (3.25 Å) bonds per nm², for the two new faces together.", "The slab is bare and stoichiometric. A learned potential (PET-OMat) chose its cut and starting positions, from which r²SCAN relaxed it. A reconstruction may have been missed, and no other thickness was tried.", "The values leave out spin–orbit coupling."], "structure": {"cell": {"a": 3.251, "c": 31.869}, "sites": [["Hf", "3a", 0, 0, 0], ["Hf", "6c", 0, 0, 0.2491], ["Nb", "3b", 0, 0, 0.5], ["C", "6c", 0, 0, 0.1267], ["C", "6c", 0, 0, 0.3756]], "relaxed_in": "r²SCAN", "starting_structure": "a calculated one, made by putting other elements into a structure from the Materials Project or the Crystallography Open Database and relaxing it with the learned potential PET-OMat", "slab": {"atoms": 16, "thickness_A": 10.6, "surface_cell": {"a": 3.25, "b": 5.63, "gamma": 90.0}}}, "values": {"surface_energy_J_per_m2": 3.97, "work_function_eV": 2.99, "tensile_surface_stress_averaged_over_directions_N_per_m": -2.1, "outer_atoms_move_out_from_slab_middle_A": {"Nb": -0.29}}, "ground_state": {"method": "r²SCAN", "program": "dft", "energy_above_hull_meV_per_atom": 5, "magnetic_order": "none"}, "run_times": {"this_property": ["The learned potential PET-OMat, first guess at the structure, which DFT may not use (8 atoms): 11 s on 4 vCPUs (Intel Xeon).", "The learned potential PET-OMat, screening and relaxations of candidate slabs, 3 runs (at most 112 atoms): from 17 s (1 face) to 2.0 min (14 faces) on 16 vCPUs, summing to 2.8 min.", "r²SCAN relaxation in a fixed cell (40 atoms, 36 k-points, cell with vacuum, 6 steps): 5 s on one H100 GPU.", "r²SCAN single point, 2 runs: 38 s (8 atoms, 2,465 k-points) and 48 s (40 atoms, 85 k-points, cell with vacuum) on 16 vCPUs (AMD EPYC).", "r²SCAN relaxation in a fixed cell, 3 runs (cell with vacuum): from 20 s (16 atoms, 84 k-points, 5 steps) to 69 s (64 atoms, 24 k-points, 6 steps) on 16 vCPUs (AMD EPYC), summing to 2.0 min.", "r²SCAN single point, 6 runs: from 13 s (16 atoms, 170 k-points, cell with vacuum) to 3.1 min (64 atoms, 54 k-points, cell with vacuum) on 16 vCPUs, summing to 6.9 min.", "Together these used 3.5 vCPU-hours and 5 s of an H100.", "These runs were for 4 cuts of its faces together."]}}